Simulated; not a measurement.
{"formula": "RaSrCaMoO6", "space_group": "F-43m", "property": "refractive index and optical absorption", "method": {"name": "r²SCAN by independent particles, moved to HSE06's gap, without excitons, local fields, phonons or spin–orbit coupling", "program": "dft", "known_error": "In our tests on 54 crystals with direct gaps over 1.2 eV, it missed the refractive index measured below the gap by 3% on average, while Abbe numbers were about a quarter too high, and absorption near the edge was often only half the measured."}, "notes": ["The onsets share the error of HSE06's gap. In our tests on 25 oxides of early transition metals to which it gave 2 to 4 eV, HSE06 missed the measured gap, mostly an edge of absorption, by 0.4 eV on average, and was usually too wide.", "The remaining notes are on the crystal's structure and ground state.", "Nearly all the compounds of Ra from which the hull is built are copies of like elements' compounds, so a missing competing phase is likelier than usual.", "The gap in r²SCAN is typically 20 to 30% too narrow, by our tests."], "structure": {"cell": {"a": 8.374}, "sites": [["Ra", "4a", 0, 0, 0], ["Sr", "4b", 0.5, 0.5, 0.5], ["Ca", "4c", 0.25, 0.25, 0.25], ["Mo", "4d", 0.75, 0.75, 0.75], ["O", "24g", 0.5209, 0.25, 0.25]], "relaxed_in": "r²SCAN", "starting_structure": "a guess, made by putting other elements into another crystal's structure, with its cell estimated from like compounds, by learned potentials and a fit to DFT's volumes"}, "values": {"refractive_index_at_long_wavelengths": 2.13, "electronic_permittivity": 4.54, "refractive_index_at_589_nm": 2.21, "abbe_number": 18, "onset_of_direct_absorption_at_1_per_μm_eV": 3.84, "onset_above_band_gap_eV": 0.39, "onset_of_direct_absorption_at_10_per_μm_eV": 3.99, "direct_absorption_at_589_nm_per_μm": 0, "efficiency_of_an_ideal_solar_cell_0.5_μm_thick_by_direct_absorption_percent": 0.4}, "ground_state": {"method": "r²SCAN", "program": "dft", "energy_above_hull_meV_per_atom": 43, "magnetic_order": "none"}, "notes_on_the_results": {"notes": ["Every transition is moved up by 0.96 eV, which makes the least direct gap 3.49 eV, as in HSE06. The band gap in HSE06 is 3.44 eV, and without phonons nothing is absorbed between the two.", "The transition across r²SCAN's least direct gap, at X, is forbidden or nearly so: its Kane energy 2|p|²/m is under 0.01 eV. The first transition at that point whose mean Kane energy is 1 eV or more lies 0.50 eV higher.", "Direct absorption that is under 1 per μm, but can still matter in a thick piece, begins at the least direct gap of 3.49 eV.", "Up to 10 eV, the mean ε₂, smoothed by 0.1 eV, has peaks of 8.3 at 5.1 eV and 7.3 at 9.0 eV."]}, "run_times": {"this_property": ["HSE06 single point (10 atoms, 4×4×4 k-mesh): 26 s on 16 vCPUs (Intel Xeon).", "r²SCAN single point with independent-particle optics, 2 runs (10 atoms, 5×5×5 k-mesh): 15 s (1 k-point for the optics, 37 empty bands) and 95 s (52 empty bands, k·p interpolation between the k-points) on 4 vCPUs (Intel Xeon).", "Together these used 14 vCPU-minutes."]}}